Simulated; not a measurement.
{"formula": "BiMg2VO6", "space_group": "Pnma", "property": "relaxed structure and ground state", "method": {"name": "BLYP", "program": "dft", "in_general": "The crystal is relaxed with density functional theory in a plane-wave PAW code, using BLYP, a GGA functional, with spin. DFT starts from a learned potential's guess (PET-MAD or PET-OMat) where that lies near the starting structure, and from the starting structure too where the guess goes far. A few collinear magnetic orders are tried wherever a moment survives, and the relaxation keeps the starting symmetry unless such an order lowers it. All this is at 0 K, for perfectly ordered crystals, without zero-point energy, spin–orbit coupling, a Hubbard U or long-range dispersion forces.", "caveats": ["Spin–orbit coupling, which is left out, may narrow this gap. In our tests on 266 insulators with bismuth, pooled over methods from PBE and r²SCAN to hybrids and G₀W₀, it took 0.45 eV off the gap in the median, and up to 1.7."]}, "values": {"volume_Å3_per_atom": 14.13, "density_g_per_cm3": 4.75, "formation_energy_eV_per_atom": -2.442, "band_gap_eV": 3.2, "least_direct_gap_eV": 3.23, "magnetic_order": "none"}, "structure": {"cell": {"a": 12.65, "b": 5.554, "c": 8.045}, "sites": [["Bi", "4c", 0.0896, 0.25, 0.01], ["Mg", "4c", 0.4051, 0.25, 0.1877], ["Mg", "4c", 0.4125, 0.25, 0.8024], ["V", "4c", 0.1994, 0.25, 0.4852], ["O", "4c", 0.2643, 0.25, 0.2999], ["O", "4c", 0.2895, 0.25, 0.6431], ["O", "8d", 0.0056, 0.5015, 0.8273], ["O", "8d", 0.1198, 0.5091, 0.4942]], "relaxed_in": "BLYP", "starting_structure": "a calculated one from the Materials Project", "before_relaxation": {"space_group": "Pnma", "cell": {"a": 12.492, "b": 5.525, "c": 8.015}, "sites": [["Bi", "4c", 0.0907, 0.25, 0.0127], ["Mg", "4c", 0.4052, 0.25, 0.1878], ["Mg", "4c", 0.4153, 0.25, 0.8012], ["V", "4c", 0.1984, 0.25, 0.4813], ["O", "4c", 0.2592, 0.25, 0.2892], ["O", "4c", 0.2935, 0.25, 0.6366], ["O", "8d", 0.0074, 0.5021, 0.8287], ["O", "8d", 0.1173, 0.5103, 0.4934]]}}, "notes_on_the_results": {"notes": ["Relaxed BiMg₂VO₆: space group Pnma, 40 atoms in the primitive cell, 14.13 Å³ per atom, 4.75 g/cm³", "Neighbours: Bi has 4 O (2 at 2.25 and 2 at 2.29 Å) [BiO₄, all to one side, with angles of 75, 76 and 120°]. Mg1 and Mg2 have 5 O at 2.00 to 2.11 Å [MgO₅ square pyramid]. V has 4 O (1 at 1.70, 1 at 1.71 and 2 at 1.76 Å) [VO₄ tetrahedron]. O1 and O2 have 1 V at 1.70 to 1.71 Å and 1 Mg at 2.00 to 2.02 Å. O3 has 2 Mg at 2.10 and 2.11 Å and 2 Bi at 2.25 and 2.29 Å. O4 has 1 V at 1.76 Å and 2 Mg at 2.08 Å. The shortest Mg–Mg distance is 3.10 Å, Bi–Mg 3.37 Å, Mg–V 3.45 Å, Bi–Bi 3.59 Å and Bi–V 3.86 Å.", "Formation energy: −2.442 eV per atom, from rhombohedral Bi (space group R-3m), hcp Mg (space group P6_3/mmc), bcc V (space group Im-3m) and O₂ molecules.", "Magnetism: no moments survive from a start with parallel spins.", "Band gap (BLYP): 3.20 eV, indirect, from Γ to the zone-boundary point k = (0, 0, 0.5). The least direct gap is 3.23 eV, at a point near k = (0, 0, 0.44). Spin–orbit coupling, which is left out, may narrow this gap. In our tests on 266 insulators with bismuth, pooled over methods from PBE and r²SCAN to hybrids and G₀W₀, it took 0.45 eV off the gap in the median, and up to 1.7. Here k is in the reciprocal axes of the conventional cell."]}, "run_times": {"this_calculation": ["The learned potential PET-OMat, first guess at the structure, which DFT may not use (40 atoms): 9 s on 4 vCPUs (AMD EPYC).", "BLYP single point (40 atoms, 24 k-points, spin-polarised): 36 s on 4 vCPUs (AMD EPYC).", "BLYP single point (40 atoms, 105 k-points): 12 s on 16 vCPUs (AMD EPYC).", "BLYP relaxation (40 atoms, 24 k-points, 7 steps): 13 s on 16 vCPUs (AMD EPYC).", "BLYP single point with band energies, 3 runs (40 atoms, 16 k-points): from 8 s (bands at 17 k-points) to 28 s (bands at 59 k-points) on 16 vCPUs (AMD EPYC), summing to 45 s.", "BLYP single point with band energies (40 atoms, 16 k-points, bands at 6 k-points): 15 s on 4 vCPUs (AMD EPYC).", "Together these used 23 vCPU-minutes."]}}